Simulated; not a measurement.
{"formula": "Th(HPO3)2", "space_group": "P-3m1", "property": "spin–orbit splittings at the band edges", "method": {"name": "r²SCAN with spin–orbit coupling", "program": "dft", "known_error": "In our tests on 11 semiconductors with no atom heavier than tellurium, r²SCAN's split-off energies were typically 5% under the measured ones (in Carrier and Wei, arXiv:cond-mat/0403409), while its gaps are usually too narrow, and its spin splittings have had only one test against measurement (Sakano et al., arXiv:1205.3005)."}, "notes": ["The bands, and so the gap, were made self-consistent with spin–orbit coupling, with no atom moved.", "The crystal has an inversion, which with time reversal keeps every level twofold, so no band's spins are split.", "Coordinates of k are in the reciprocal axes of the conventional cell.", "The remaining notes are on the crystal's structure and ground state.", "The gap in r²SCAN+rVV10 is typically 20 to 30% too narrow, by our tests."], "values": {"r²SCAN_gap_without_the_coupling_eV": 5.74, "r²SCAN_gap_with_the_coupling_eV": 5.76, "valence_top_at": "Γ", "conduction_bottom_at": "near k = (0, 0, 0.25)", "valence_spin_splitting_meV": 0, "valence_spin_splitting_coefficient_α_eV_Å": 0, "conduction_spin_splitting_meV": 0, "conduction_spin_splitting_coefficient_α_eV_Å": 0}, "structure": {"cell": {"a": 5.841, "c": 5.215}, "sites": [["Th", "1a", 0, 0, 0], ["H", "2d", "1/3", "2/3", 0.4023], ["P", "2d", "1/3", "2/3", 0.6706], ["O", "6i", 0.1893, 0.8107, 0.7572]], "relaxed_in": "r²SCAN+rVV10", "starting_structure": "a calculated one, made by putting other elements into a structure from the Materials Project or the Crystallography Open Database and relaxing it with the learned potential PET-OMat"}, "ground_state": {"method": "r²SCAN+rVV10", "program": "dft", "energy_above_hull_meV_per_atom": 14, "magnetic_order": "none"}, "notes_on_the_results": {"notes": ["Without the coupling, neither edge is a threefold level that lies clear of the other bands, so no split-off energy is given."]}, "run_times": {"this_property": ["r²SCAN single point, 2 runs (11 atoms): 6 s (80 k-points) and 7 s (336 k-points) on 4 vCPUs (AMD EPYC).", "r²SCAN single point with band energies, 2 runs (11 atoms, 80 k-points): 6 s (bands at 15 k-points) and 7 s (bands at 52 k-points) on 4 vCPUs (AMD EPYC).", "r²SCAN+SOC single point with band energies (11 atoms, 80 k-points, with a search for the band edges over many further k-points): 5 s on 16 vCPUs (Intel Xeon).", "Together these used 3.1 vCPU-minutes."]}}